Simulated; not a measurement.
{"formula": "Rb3La2CeO6", "space_group": "C2/m", "property": "magnetic ground state among collinear orders", "method": {"name": "r²SCAN+U (U = 1 eV on Ce)", "program": "dft", "known_error": "On oxides and halides of Ce and uranium we have tested it on only two measured magnets, which are too few to give its error."}, "notes": ["The moments are spins alone, and a site's is that within a sphere whose radius is about 0.4 of its atom's shortest bond.", "The electrons with a U may settle in several states, and this is the lowest that a search found in this cell. The moment on Ce is the spin alone, without the orbital moment, which opposes the spin and is usually larger.", "In our tests on UO₂, CeO₂ and CeF₃, the gap in r²SCAN+U was about 1 to 3 eV too narrow (against the measured gaps in Chen and Kaltsoyannis, J. Phys. Chem. C 126, 11426, 2022; Lukens et al., Chemical Science, 2023; and Itoh et al., Journal of Luminescence, 2009)."], "caution": "Some of these results are doubtful; see the notes after them.", "structure": {"cell": {"a": 6.442, "b": 11.158, "c": 6.877, "beta": 108.19}, "sites": [["Rb", "2a", 0, 0, 0], ["Rb", "4g", 0, 0.3341, 0], ["La", "4h", 0, 0.1667, 0.5], ["Ce", "2d", 0, 0.5, 0.5], ["O", "4i", 0.2307, 0, 0.682], ["O", "8j", 0.2256, 0.3351, 0.6821]], "relaxed_in": "r²SCAN+U (U = 1 eV on Ce)", "starting_structure": "a calculated one from the Alexandria database"}, "values": {"magnetic_order": "ferromagnetic", "kind_of_order_is_decided_in_this_method": false, "net_moment_μB_per_formula_unit": 1.0, "magnetisation_T": 0.05, "site_moments_μB": {"Ce": 0.93}, "list_of_orders": [{"order": "parallel spins", "energy_meV_per_magnetic_atom": 0}, {"order": "spins opposed in none of the Ce–Ce pairs at 6.44 Å and all at 6.88 Å", "energy_meV_per_magnetic_atom": 0.0}, {"order": "spins opposed in 2/3 of the Ce–Ce pairs at 6.44 Å and none at 6.88 Å", "energy_meV_per_magnetic_atom": 0.1}, {"order": "spins opposed in 2/3 of the Ce–Ce pairs at 6.44 Å and all at 6.88 Å", "energy_meV_per_magnetic_atom": 0.2}]}, "ground_state": {"method": "r²SCAN+U", "program": "dft", "energy_above_hull_meV_per_atom": 0}, "notes_on_the_results": {"notes": ["By their coarse meshes of k-points, the list's energies can be several meV off.", "The lowest orders that were compared lie within 1 meV per magnetic atom of each other, so in this method the crystal would order only below about 10 K, if at all, unless other pairs of spins couple more strongly.", "The magnetic order is undecided, since the lowest states are too close to rank with confidence. One of them has opposed spins and no net moment, and the values are for another.", "This is the lowest state found from seven collinear starts. The list's distances and energies, per Ce, are from rougher runs with fewer k-points, on the structure relaxed from parallel spins. With the full k-points, and relaxed only where that promised a gain, the best other state lies within 0.1 meV per Ce of it. The list leaves out the state without moments, which lies at +839."]}}